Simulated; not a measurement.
{"formula": "Ti6Co5Cu", "space_group": "Immm", "property": "magnetic ground state among collinear orders", "method": {"name": "r²SCAN", "program": "dft", "known_error": "On metals of V to Ni other than oxides and halides in our tests, it told rightly whether a magnet has a net moment or is an antiferromagnet in 82 of 96, made strong magnets' net moments 14% too large on average, and gave moments to 13 of 22 that have no magnetic order. Its competing phases and elements may have used any of our builds. Put on one zero, their energies agreed within 0.13 meV per atom in nine of ten, but about one magnetic run in fifty ended in another state."}, "notes": ["The moments are spins alone, and a site's is that within a sphere whose radius is about 0.4 of its atom's shortest bond.", "A label such as Ti1 counts that element's sites, in the structure's order.", "The polarisation is averaged over about 0.1 eV.", "Moments that are too large can reverse the polarisation's sign, as they do in iron.", "r²SCAN puts the magnetic metals Cr, Fe and Co too low in energy beside many of their compounds, so one that has been made can seem unstable, most of all where that element is among its competing phases.", "In our tests r²SCAN made most magnetic metals' net moments too large, a few by over half. A weak moment can be several times too large, and even a large one may not be real."], "caution": "Some of these results are doubtful; see the notes after them.", "values": {"magnetic_order": "ferromagnetic", "kind_of_order_is_decided_in_this_method": true, "net_moment_μB_per_formula_unit": 3.54, "magnetisation_T": 0.25, "site_moments_μB": {"Ti1": -0.39, "Ti2": -0.33, "Co1": 1.44, "Co2": 1.44, "Co3": 1.45, "Cu": -0.09}, "spin_polarisation_at_fermi_level_percent": 39, "list_of_orders": [{"order": "parallel spins", "energy_meV_per_magnetic_atom": 0}, {"order": "spins opposed in none of the Co1–Co2 pairs at 3.00 Å, 1/4 of the Co2–Co3 pairs at 3.00 Å and none of the Co3–Co3 pairs at 4.23 Å", "energy_meV_per_magnetic_atom": 32}, {"order": "spins opposed in none of the Co1–Co2 pairs at 3.00 Å, 1/4 of the Co2–Co3 pairs at 3.00 Å and all of the Co3–Co3 pairs at 4.23 Å", "energy_meV_per_magnetic_atom": 43}, {"order": "spins opposed in all of the Co1–Co2 pairs at 3.00 Å, none of the Co2–Co3 pairs at 3.00 Å and none of the Co3–Co3 pairs at 4.23 Å", "energy_meV_per_magnetic_atom": 75}]}, "structure": {"cell": {"a": 4.248, "b": 6.001, "c": 12.742}, "sites": [["Ti", "4g", 0, 0.2469, 0], ["Ti", "8l", 0, 0.2512, 0.3321], ["Co", "2b", 0, 0.5, 0.5], ["Co", "4i", 0, 0, 0.1668], ["Co", "4j", 0.5, 0, 0.334], ["Cu", "2c", 0.5, 0.5, 0]], "relaxed_in": "r²SCAN", "starting_structure": "a calculated one from the Alexandria database"}, "ground_state": {"method": "r²SCAN", "program": "dft", "energy_above_hull_meV_per_atom": 27}, "notes_on_the_results": {"notes": ["By their coarse meshes of k-points, the list's energies can be several meV off.", "The opposed moments on Ti are too small to count in the order's name, and over 0.5 μB they would make it ferrimagnetic.", "This is the lowest state found from 25 collinear starts. The list's distances and energies, per Co, are from rougher runs with fewer k-points, on the structure relaxed from parallel spins. With the two compared states relaxed and with the full k-points, the best other state of short period (spins opposed in none of the Co1–Co2 pairs at 3.00 Å, 1/4 of Co2–Co3 at 3.00 Å and all of Co3–Co3 at 4.23 Å) lies 35 meV per Co higher. An order that turns over less often, as with two layers up and two down, or unevenly, as with one spin in four, lies closer to parallel spins, at +24 meV per Co with the full k-points, but isn't counted as the best other state. The list leaves out further states, from +54 up."]}}